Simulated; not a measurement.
{"formula": "Co0.25Sc0.75Pt3", "space_group": "Pm-3m", "property": "random alloy", "of": {"alloy": "Co1-xScxPt3", "x": 0.75}, "method": {"name": "r²SCAN on a special quasirandom cell of 64 atoms, at 0 K and without the entropy of mixing", "program": "The DFT code, and icet 4.0 for the arrangement", "known_error": "We have no test on such alloys, and in our tests on eight alloys of two metals, the mixing energy missed the measured or fitted one by 17 meV per atom on average, and by 48 in Cu–Au."}, "notes": ["In our tests on metals, r²SCAN made strong magnets' moments 14% too large on average, and gave moments to many that have no magnetic order, which can also shift a mixing energy.", "The cell holds only 4 Co atoms, so it is a rough stand-in for a random alloy.", "The distances are means over each shared site's 12 nearest atoms.", "The formation energy is relative to hcp Sc (ferromagnetic in r²SCAN, unlike the real metal; the moments lower that metal by about 40 meV per Sc atom), ferromagnetic fcc Co (lower in r²SCAN than its usual form) and fcc Pt.", "r²SCAN puts the magnetic metals Cr, Fe and Co too low in energy beside many of their compounds, so one that has been made can seem unstable, most of all where that element is among its competing phases. In our tests, the formation energies of CoSb, Co₂P, Zr₂Co, HfCo₂, FeGe, FeSi and Cr₃Si lay about 0.1 to 0.2 eV per atom above measured ones, but those of Pt's alloys with Cr or Fe (CrPt₃, FePt, FePt₃ and Fe₃Pt) lay about as far below."], "values": {"mixing_energy_meV_per_atom": 20.3, "interaction_parameter_eV_per_shared_site": 0.432, "formation_energy_eV_per_atom": -0.852, "net_spin_moment_μB_per_atom": 0.21, "mean_sizes_of_spin_moments_in_atomic_spheres_μB": {"Co": 2.42, "Pt": 0.1}, "density_g_per_cm3": 17.02, "volume_Å3_per_atom": 15.46, "volume_above_vegards_law_percent": 0.2, "mean_nearest_neighbour_distances_Å": {"Co–Pt": 2.77, "Sc–Pt": 2.8}}, "structure": {"cell": {"a": 3.954}, "sites": [[{"Co": 0.25, "Sc": 0.75}, "1a", 0, 0, 0], ["Pt", "3c", 0, 0.5, 0.5]], "relaxed_in": "r²SCAN", "starting_structure": "one between the relaxed CoPt3 and ScPt3, both begun in the structure of CoPt3, which is a measured one from the Crystallography Open Database"}, "ground_state": {"method": "r²SCAN", "program": "dft", "energy_above_hull_meV_per_atom": 20}, "notes_on_the_results": {"notes": ["The mixing energy takes the end members on their usual meshes, and would be 20.5 meV per atom with them on the cell's own k-points. In our tests on small cells of metals, the k-points left errors of up to 4 meV per atom in the mixing energy.", "The cell's spins were started in the ferromagnetic order that was found for CoPt3. No other start was tried, so a lower state may exist, and a real alloy's spins may be disordered. The mixing energy is taken from each end member's own lowest state, which for ScPt3 has no moments.", "The structure is the supercell's average, in CoPt3's symmetry, and the atoms lie up to 0.05 Å from its sites. A learned potential took the relaxation's first steps, and DFT finished it."]}, "run_times": {"this_property": ["r²SCAN single point, 9 runs: from 4 s (4 atoms, 686 k-points, light settings) to 38 s (8 atoms, 810 k-points, spin-polarised) on 4 vCPUs, summing to 1.8 min.", "r²SCAN single point (16 atoms, 256 k-points, spin-polarised, light settings): 11 s on 16 vCPUs (AMD EPYC).", "r²SCAN relaxation (4 atoms, 686 k-points, spin-polarised, 4 steps): 11 s on 4 vCPUs (Intel Xeon).", "r²SCAN relaxation (4 atoms, 3,456 k-points, spin-polarised, 4 steps): 35 s on 16 vCPUs (AMD EPYC).", "r²SCAN single point (8 atoms, 810 k-points, spin-polarised): 58 s on 16 vCPUs (Intel Xeon).", "r²SCAN single point with band energies (4 atoms, 3,456 k-points, bands at 140 k-points, spin-polarised): 20 s on 4 vCPUs (Intel Xeon).", "r²SCAN single point with density of states (4 atoms, 2,916 k-points, spin-polarised): 11 s on 4 vCPUs (Intel Xeon).", "r²SCAN+SOC single point with density of states (4 atoms, 2,916 k-points): 83 s on 16 vCPUs (AMD EPYC).", "The learned potential PET-MAD, first guess at the structure, which DFT may not use (4 atoms): 9 s on 4 vCPUs (AMD EPYC).", "r²SCAN single point, 7 runs (4 atoms): from 4 s (686 k-points, light settings) to 13 s (2,000 k-points, spin-polarised) on 4 vCPUs (AMD EPYC), summing to 45 s.", "r²SCAN single point (64 atoms, 5×5×5 k-mesh, spin-polarised): 43 min on 16 vCPUs (AMD EPYC).", "r²SCAN relaxation, 3 runs (4 atoms, 5 steps): from 6 s (256 k-points) to 15 s (3,456 k-points) on 4 vCPUs (AMD EPYC), summing to 28 s.", "r²SCAN relaxation (64 atoms, 48 k-points, spin-polarised, 4 steps): 18 min on 16 vCPUs (AMD EPYC).", "r²SCAN single point with band energies (4 atoms, 686 k-points, bands at 140 k-points): 7 s on 4 vCPUs (AMD EPYC).", "The learned potential PET-OMat, relaxations of the shaken end members, with the choice of their supercell (64 atoms): 16 s on 4 vCPUs (AMD EPYC).", "icet and the learned potential PET-OMat, search for a special quasirandom structure, and its relaxation to start DFT from (64 atoms): 16 s on 4 vCPUs (AMD EPYC).", "Together these used 17 vCPU-hours.", "Of these, the runs added for a random alloy's supercell (methods run: r²SCAN, a learned potential) used 17 vCPU-hours.", "A calculation may also rest on runs that weren't added for it.", "Its runs, timed or not, include those on its pure end members."]}}